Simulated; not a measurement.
{"formula": "La2Ni3ZnP4", "space_group": "P-4m2", "property": "plasma frequency and Fermi velocity", "method": {"name": "r²SCAN", "program": "The DFT code and BoltzTraP2 26.3.1", "known_error": "In our tests on 28 metals, its plasma frequencies missed the measured ones by 13% in the median and were mostly too high, most of all in the magnets Fe and FeSn, at 1.7 and 2.6 times the measured."}, "notes": ["BoltzTraP2 interpolated the bands from 312 irreducible k-points. The sums over the Fermi surface are at 300 K, without spin–orbit coupling. The plasma frequency is Drude's, unscreened. All electrons are taken to have one mean free path λ, which isn't calculated. Correlations that make electrons heavier are left out."], "values": {"plasma_frequency_eV": 2.92, "rms_fermi_velocity_1e5_m_per_s": 4.05, "resistivity_times_mean_free_path_1e-16_ohm_m2": 25.0, "lowest_plasma_frequency_eV": 2.62, "highest_plasma_frequency_eV": 3.06, "resistivity_times_mean_free_path_along_best_axis_1e-16_ohm_m2": 23.6, "resistivity_times_mean_free_path_along_worst_axis_1e-16_ohm_m2": 28.4}, "structure": {"cell": {"a": 4.133, "c": 9.374}, "sites": [["La", "2g", 0, 0.5, 0.2588], ["Ni", "1a", 0, 0, 0], ["Ni", "2g", 0, 0.5, 0.6054], ["Zn", "1b", 0.5, 0.5, 0], ["P", "1c", 0.5, 0.5, 0.5], ["P", "1d", 0, 0, 0.5], ["P", "2g", 0, 0.5, 0.8612]], "relaxed_in": "r²SCAN", "starting_structure": "a calculated one from the Alexandria database"}, "ground_state": {"method": "r²SCAN", "program": "dft", "energy_above_hull_meV_per_atom": 45, "magnetic_order": "none"}, "notes_on_the_results": {"notes": ["The plasma frequency is 3.06 eV in the ab plane and 2.62 along c, with a root mean square of 2.92. On their own k-mesh, these sums have 0.32 states per eV and atom at the Fermi level.", "The resistivity times λ is 23.6 × 10⁻¹⁶ Ω m² in the ab plane and 28.4 along c, with a harmonic mean of 25.0."]}, "run_times": {"this_property": ["r²SCAN single point with band energies (10 atoms, 294 k-points, bands at 60 k-points): 23 s on 4 vCPUs (AMD EPYC).", "r²SCAN single point with band energies, 4 runs (10 atoms, 294 k-points): from 13 s (bands at 126 k-points) to 26 s (bands at 320 k-points) on 16 vCPUs (AMD EPYC), summing to 76 s.", "BoltzTraP2, band interpolation and Boltzmann transport, 3 runs (10 atoms, 5 bands): from 3 s (60 irreducible k-points) to 5 s (312 irreducible k-points) on 4 vCPUs (AMD EPYC), summing to 11 s.", "Together these used 23 vCPU-minutes."]}}